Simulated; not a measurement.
{"material": "CdSe₀.₈₁₂₅Te₀.₁₈₇₅/GaAs₀.₁₈₇₅Sb₀.₈₁₂₅ on GaSb(110)", "family": "junctions between semiconductors of different families", "design": {"substrate": "GaSb", "face": "110", "first": "CdSe0.8125Te0.1875", "second": "GaAs0.1875Sb0.8125"}, "junction": "CdSe₀.₈₁₂₅Te₀.₁₈₇₅/GaAs₀.₁₈₇₅Sb₀.₈₁₂₅ on GaSb(110)", "substrate": "GaSb", "face": "110", "method": "VASP. Each layer is strained to the substrate's lattice and relaxed in r²SCAN+rVV10. Its band edges are HSE06's, plus the shift that spin–orbit coupling gives the valence edge in r²SCAN. A superlattice of the two, relaxed in r²SCAN, lines them up. An alloy's conduction edge is the centre of its lowest unfolded valley. Its valence edge comes from the centre of its cell's three top levels, split again by the standard three-band formula, with its parents' calculated splitting under this strain and the cell's own strength of spin–orbit coupling.", "check_against_measurements": {"summary": "Against 14 measured junctions between families, the barrier for holes missed by 0.38 eV on average and by up to 0.75. Ten have germanium or its tin alloy as one side, six of them from one laboratory, and all ten steps came out too large in size. Only two join a III–V to a II–VI, and both came out about 0.2 eV too small. The other two, with silicon and copper chloride, came out 0.6 eV too small, and silicon-rich layers were left out of these rules after that was seen. Ten were measured on (001), where the offset depends on the interface's make-up, and all were calculated on (110). Barriers for electrons missed by 0.34 on average, their changes were no better than predicting none, and the gaps weren't scored.", "properties": {"barrier for holes": {"bar": "missed, with values 0.38 eV off on average against a bar of 0.34, though its error in a change is 0.17 where predicting no change has 0.49", "least_change_taken_as_resolved": "0.65 eV"}}, "failed": {"barrier for electrons": "an error in a change of 0.34 eV, against a bar of 0.17 and 0.33 for predicting no change"}}, "limits": "The atoms are at rest and the interfaces abrupt. Each layer is taken as coherent and uniform, whether or not it could be grown so. This method's gaps are mostly too small, by up to about 0.3 eV in cubic III–V compounds, 0.5 in cubic II–VI ones and 0.9 in ZnO, so it can close a narrow gap that is really open. Real interfaces between families mix and dope each other, which is left out. Against the centre of the top levels in cells of 256 atoms, in r²SCAN without spin–orbit coupling, an alloy's valence edge was mostly within 0.04 eV, but up to 0.12 too low in alloys of very unlike anions, whose highest, partly localised level lay up to 0.18 above it. The small cell also mixes the valleys, so the conduction edge can lie 0.3 eV above the cell's lowest level, and is then uncertain by about 0.1.", "definition": "A barrier is the step in energy that a carrier meets in passing from the first layer into the second, as the mean of the superlattice's two interfaces. For electrons it is the second layer's conduction edge less the first's, and for holes the first layer's valence edge less the second's.", "barriers_eV": {"HSE06": {"electrons": 0.244, "holes": -1.121}, "HSE06 with spin–orbit coupling": {"electrons": 0.244, "holes": -1.134}}, "alignment_as_calculated": "of type II, with electrons in the first layer and holes in the second, whose edges lie 0.07 eV apart (within the method's error of touching), though its smaller barrier is near enough to zero for the method's error to change the type", "first_layer": {"material": "CdSe0.8125Te0.1875", "cell": "one special quasirandom structure of 32 atoms", "unstrained_a_by_Vegards_law_A": 6.193, "mean_strain_in_plane_percent": -1.36, "strain_along_growth_axis_percent": 1.42, "mean_tensile_stress_in_plane_GPa": -1.0, "mean_bond_lengths_A": {"Cd–Se": 2.646, "Cd–Te": 2.787}, "band_gap_eV": {"HSE06": 1.346, "HSE06 with spin–orbit coupling": 1.202}, "HSE06_valleys_above_conduction_edge_eV": {"Γ": [0.0], "L": [1.78, 1.78, 1.58, 1.58], "X": [2.32, 2.32, 2.16], "Δ": [2.42, 2.42, 2.27]}, "splitting_of_top_two_valence_bands_from_its_parents_under_this_strain_eV": 0.076, "small_cells_own_highest_level_above_the_valence_edge_eV": 0.073, "structure_before_relaxing": {"cell_A": [[8.639, 0.0, 0.0], [0.0, 12.218, 0.0], [0.0, 0.0, 8.83]], "symbols": ["Cd", "Se", "Cd", "Se", "Cd", "Se", "Cd", "Se", "Cd", "Se", "Cd", "Se", "Cd", "Se", "Cd", "Te", "Cd", "Se", "Cd", "Se", "Cd", "Se", "Cd", "Te", "Cd", "Se", "Cd", "Se", "Cd", "Se", "Cd", "Te"], "positions_A": [[0.0, 0.0, 1.104], [0.0, 1.527, 3.311], [2.16, 3.054, 3.311], [2.16, 4.582, 1.104], [0.0, 0.0, 5.519], [0.0, 1.527, 7.726], [2.16, 3.054, 7.726], [2.16, 4.582, 5.519], [0.0, 6.109, 1.104], [0.0, 7.636, 3.311], [2.16, 9.164, 3.311], [2.16, 10.691, 1.104], [0.0, 6.109, 5.519], [0.0, 7.636, 7.726], [2.16, 9.164, 7.726], [2.16, 10.691, 5.519], [4.32, 0.0, 1.104], [4.32, 1.527, 3.311], [6.48, 3.054, 3.311], [6.48, 4.582, 1.104], [4.32, 0.0, 5.519], [4.32, 1.527, 7.726], [6.48, 3.054, 7.726], [6.48, 4.582, 5.519], [4.32, 6.109, 1.104], [4.32, 7.636, 3.311], [6.48, 9.164, 3.311], [6.48, 10.691, 1.104], [4.32, 6.109, 5.519], [4.32, 7.636, 7.726], [6.48, 9.164, 7.726], [6.48, 10.691, 5.519]]}, "structure_after_relaxing": {"cell_A": [[8.639, 0.0, 0.0], [0.0, 12.218, 0.0], [0.0, 0.0, 8.882]], "symbols": ["Cd", "Se", "Cd", "Se", "Cd", "Se", "Cd", "Se", "Cd", "Se", "Cd", "Se", "Cd", "Se", "Cd", "Te", "Cd", "Se", "Cd", "Se", "Cd", "Se", "Cd", "Te", "Cd", "Se", "Cd", "Se", "Cd", "Se", "Cd", "Te"], "positions_A": [[0.006, -0.012, 1.11], [0.025, 1.537, 3.271], [2.16, 3.106, 3.323], [2.16, 4.556, 1.11], [-0.002, 0.198, 5.552], [0.025, 1.537, 7.832], [2.16, 3.106, 7.78], [2.16, 4.561, 5.552], [0.008, 6.073, 1.11], [0.013, 7.586, 3.283], [2.16, 9.123, 3.228], [2.16, 10.682, 1.11], [0.088, 6.208, 5.552], [0.013, 7.586, 7.82], [2.16, 9.123, 7.875], [2.16, 10.668, 5.552], [4.313, -0.012, 1.11], [4.295, 1.537, 3.271], [6.48, 3.014, 3.23], [6.48, 4.572, 1.11], [4.322, 0.198, 5.552], [4.295, 1.537, 7.832], [6.48, 3.014, 7.873], [6.48, 4.56, 5.552], [4.312, 6.073, 1.11], [4.306, 7.586, 3.283], [6.48, 9.099, 3.237], [6.48, 10.676, 1.11], [4.232, 6.208, 5.552], [4.306, 7.586, 7.82], [6.48, 9.099, 7.866], [6.48, 10.665, 5.552]]}}, "second_layer": {"material": "GaAs0.1875Sb0.8125", "cell": "one special quasirandom structure of 32 atoms", "unstrained_a_by_Vegards_law_A": 6.023, "mean_strain_in_plane_percent": 1.43, "strain_along_growth_axis_percent": -0.64, "mean_tensile_stress_in_plane_GPa": 1.7, "mean_bond_lengths_A": {"Ga–As": 2.515, "Ga–Sb": 2.655}, "band_gap_eV": {"HSE06": 0.469, "HSE06 with spin–orbit coupling": 0.312}, "HSE06_valleys_above_conduction_edge_eV": {"Γ": [0.0], "L": [0.33, 0.33, 0.53, 0.53], "Δ": [0.86, 0.85, 0.89], "X": [0.93, 0.9, 0.92]}, "splitting_of_top_two_valence_bands_from_its_parents_under_this_strain_eV": 0.112, "small_cells_own_highest_level_above_the_valence_edge_eV": 0.011, "structure_before_relaxing": {"cell_A": [[8.639, 0.0, 0.0], [0.0, 12.218, 0.0], [0.0, 0.0, 8.446]], "symbols": ["Ga", "As", "Ga", "As", "Ga", "Sb", "Ga", "Sb", "Ga", "As", "Ga", "Sb", "Ga", "Sb", "Ga", "Sb", "Ga", "Sb", "Ga", "Sb", "Ga", "Sb", "Ga", "Sb", "Ga", "Sb", "Ga", "Sb", "Ga", "Sb", "Ga", "Sb"], "positions_A": [[0.0, 0.0, 1.056], [0.0, 1.527, 3.167], [2.16, 3.054, 3.167], [2.16, 4.582, 1.056], [0.0, 0.0, 5.279], [0.0, 1.527, 7.39], [2.16, 3.054, 7.39], [2.16, 4.582, 5.279], [0.0, 6.109, 1.056], [0.0, 7.636, 3.167], [2.16, 9.164, 3.167], [2.16, 10.691, 1.056], [0.0, 6.109, 5.279], [0.0, 7.636, 7.39], [2.16, 9.164, 7.39], [2.16, 10.691, 5.279], [4.32, 0.0, 1.056], [4.32, 1.527, 3.167], [6.48, 3.054, 3.167], [6.48, 4.582, 1.056], [4.32, 0.0, 5.279], [4.32, 1.527, 7.39], [6.48, 3.054, 7.39], [6.48, 4.582, 5.279], [4.32, 6.109, 1.056], [4.32, 7.636, 3.167], [6.48, 9.164, 3.167], [6.48, 10.691, 1.056], [4.32, 6.109, 5.279], [4.32, 7.636, 7.39], [6.48, 9.164, 7.39], [6.48, 10.691, 5.279]]}, "structure_after_relaxing": {"cell_A": [[8.639, 0.0, 0.0], [0.0, 12.218, 0.0], [0.0, 0.0, 8.463]], "symbols": ["Ga", "As", "Ga", "As", "Ga", "Sb", "Ga", "Sb", "Ga", "As", "Ga", "Sb", "Ga", "Sb", "Ga", "Sb", "Ga", "Sb", "Ga", "Sb", "Ga", "Sb", "Ga", "Sb", "Ga", "Sb", "Ga", "Sb", "Ga", "Sb", "Ga", "Sb"], "positions_A": [[0.002, 0.077, 1.151], [0.019, 1.563, 3.154], [2.072, 3.052, 3.089], [2.119, 4.585, 1.098], [0.016, 0.096, 5.19], [0.014, 1.564, 7.419], [2.136, 3.151, 7.506], [2.127, 4.594, 5.265], [0.085, 6.097, 1.145], [0.02, 7.612, 3.152], [2.064, 9.073, 3.172], [2.127, 10.701, 1.093], [0.006, 6.183, 5.192], [0.019, 7.622, 7.418], [2.141, 9.183, 7.404], [2.126, 10.701, 5.252], [4.322, -0.035, 1.078], [4.309, 1.56, 3.157], [6.578, 2.967, 3.168], [6.503, 4.589, 1.091], [4.308, -0.012, 5.269], [4.301, 1.559, 7.422], [6.495, 3.071, 7.408], [6.516, 4.591, 5.254], [4.215, 5.995, 1.083], [4.303, 7.619, 3.158], [6.578, 9.051, 3.154], [6.517, 10.699, 1.091], [4.319, 6.075, 5.273], [4.301, 7.618, 7.425], [6.5, 9.155, 7.42], [6.515, 10.695, 5.254]]}}, "superlattice_before_relaxing": {"cell_A": [[8.639, 0.0, 0.0], [0.0, 12.218, 0.0], [0.0, 0.0, 34.691]], "symbols": ["Cd", "Se", "Cd", "Se", "Cd", "Se", "Cd", "Se", "Cd", "Se", "Cd", "Se", "Cd", "Se", "Cd", "Te", "Cd", "Se", "Cd", "Se", "Cd", "Se", "Cd", "Te", "Cd", "Se", "Cd", "Se", "Cd", "Se", "Cd", "Te", "Cd", "Se", "Cd", "Se", "Cd", "Se", "Cd", "Se", "Cd", "Se", "Cd", "Se", "Cd", "Se", "Cd", "Te", "Cd", "Se", "Cd", "Se", "Cd", "Se", "Cd", "Te", "Cd", "Se", "Cd", "Se", "Cd", "Se", "Cd", "Te", "Ga", "As", "Ga", "As", "Ga", "Sb", "Ga", "Sb", "Ga", "As", "Ga", "Sb", "Ga", "Sb", "Ga", "Sb", "Ga", "Sb", "Ga", "Sb", "Ga", "Sb", "Ga", "Sb", "Ga", "Sb", "Ga", "Sb", "Ga", "Sb", "Ga", "Sb", "Ga", "As", "Ga", "As", "Ga", "Sb", "Ga", "Sb", "Ga", "As", "Ga", "Sb", "Ga", "Sb", "Ga", "Sb", "Ga", "Sb", "Ga", "Sb", "Ga", "Sb", "Ga", "Sb", "Ga", "Sb", "Ga", "Sb", "Ga", "Sb", "Ga", "Sb"], "positions_A": [[0.006, 12.206, 1.11], [0.025, 1.537, 3.271], [2.16, 3.106, 3.323], [2.16, 4.556, 1.11], [8.637, 0.198, 5.552], [0.025, 1.537, 7.832], [2.16, 3.106, 7.78], [2.16, 4.561, 5.552], [0.008, 6.073, 1.11], [0.013, 7.586, 3.283], [2.16, 9.123, 3.228], [2.16, 10.682, 1.11], [0.088, 6.208, 5.552], [0.013, 7.586, 7.82], [2.16, 9.123, 7.875], [2.16, 10.668, 5.552], [4.313, 12.206, 1.11], [4.295, 1.537, 3.271], [6.48, 3.014, 3.23], [6.48, 4.572, 1.11], [4.322, 0.198, 5.552], [4.295, 1.537, 7.832], [6.48, 3.014, 7.873], [6.48, 4.56, 5.552], [4.312, 6.073, 1.11], [4.306, 7.586, 3.283], [6.48, 9.099, 3.237], [6.48, 10.676, 1.11], [4.232, 6.208, 5.552], [4.306, 7.586, 7.82], [6.48, 9.099, 7.866], [6.48, 10.665, 5.552], [0.006, 12.206, 9.993], [0.025, 1.537, 12.154], [2.16, 3.106, 12.205], [2.16, 4.556, 9.993], [8.637, 0.198, 14.434], [0.025, 1.537, 16.714], [2.16, 3.106, 16.663], [2.16, 4.561, 14.434], [0.008, 6.073, 9.993], [0.013, 7.586, 12.166], [2.16, 9.123, 12.11], [2.16, 10.682, 9.993], [0.088, 6.208, 14.434], [0.013, 7.586, 16.702], [2.16, 9.123, 16.758], [2.16, 10.668, 14.434], [4.313, 12.206, 9.993], [4.295, 1.537, 12.154], [6.48, 3.014, 12.112], [6.48, 4.572, 9.993], [4.322, 0.198, 14.434], [4.295, 1.537, 16.714], [6.48, 3.014, 16.756], [6.48, 4.56, 14.434], [4.312, 6.073, 9.993], [4.306, 7.586, 12.166], [6.48, 9.099, 12.12], [6.48, 10.676, 9.993], [4.232, 6.208, 14.434], [4.306, 7.586, 16.702], [6.48, 9.099, 16.748], [6.48, 10.665, 14.434], [0.002, 0.077, 18.916], [0.019, 1.563, 20.919], [2.072, 3.052, 20.854], [2.119, 4.585, 18.863], [0.016, 0.096, 22.955], [0.014, 1.564, 25.184], [2.136, 3.151, 25.271], [2.127, 4.594, 23.03], [0.085, 6.097, 18.91], [0.02, 7.612, 20.917], [2.064, 9.073, 20.937], [2.127, 10.701, 18.858], [0.006, 6.183, 22.957], [0.019, 7.622, 25.183], [2.141, 9.183, 25.169], [2.126, 10.701, 23.017], [4.322, 12.183, 18.843], [4.309, 1.56, 20.922], [6.578, 2.967, 20.933], [6.503, 4.589, 18.856], [4.308, 12.206, 23.034], [4.301, 1.559, 25.187], [6.495, 3.071, 25.173], [6.516, 4.591, 23.019], [4.215, 5.995, 18.848], [4.303, 7.619, 20.923], [6.578, 9.051, 20.919], [6.517, 10.699, 18.856], [4.319, 6.075, 23.038], [4.301, 7.618, 25.19], [6.5, 9.155, 25.185], [6.515, 10.695, 23.019], [0.002, 0.077, 27.379], [0.019, 1.563, 29.382], [2.072, 3.052, 29.317], [2.119, 4.585, 27.326], [0.016, 0.096, 31.418], [0.014, 1.564, 33.646], [2.136, 3.151, 33.734], [2.127, 4.594, 31.493], [0.085, 6.097, 27.373], [0.02, 7.612, 29.38], [2.064, 9.073, 29.4], [2.127, 10.701, 27.321], [0.006, 6.183, 31.42], [0.019, 7.622, 33.646], [2.141, 9.183, 33.632], [2.126, 10.701, 31.48], [4.322, 12.183, 27.306], [4.309, 1.56, 29.385], [6.578, 2.967, 29.396], [6.503, 4.589, 27.319], [4.308, 12.206, 31.497], [4.301, 1.559, 33.65], [6.495, 3.071, 33.635], [6.516, 4.591, 31.482], [4.215, 5.995, 27.311], [4.303, 7.619, 29.386], [6.578, 9.051, 29.382], [6.517, 10.699, 27.319], [4.319, 6.075, 31.501], [4.301, 7.618, 33.653], [6.5, 9.155, 33.648], [6.515, 10.695, 31.482]]}, "superlattice_after_relaxing": {"cell_A": [[8.639, 0.0, 0.0], [0.0, 12.218, 0.0], [0.0, 0.0, 34.691]], "symbols": ["Cd", "Se", "Cd", "Se", "Cd", "Se", "Cd", "Se", "Cd", "Se", "Cd", "Se", "Cd", "Se", "Cd", "Te", "Cd", "Se", "Cd", "Se", "Cd", "Se", "Cd", "Te", "Cd", "Se", "Cd", "Se", "Cd", "Se", "Cd", "Te", "Cd", "Se", "Cd", "Se", "Cd", "Se", "Cd", "Se", "Cd", "Se", "Cd", "Se", "Cd", "Se", "Cd", "Te", "Cd", "Se", "Cd", "Se", "Cd", "Se", "Cd", "Te", "Cd", "Se", "Cd", "Se", "Cd", "Se", "Cd", "Te", "Ga", "As", "Ga", "As", "Ga", "Sb", "Ga", "Sb", "Ga", "As", "Ga", "Sb", "Ga", "Sb", "Ga", "Sb", "Ga", "Sb", "Ga", "Sb", "Ga", "Sb", "Ga", "Sb", "Ga", "Sb", "Ga", "Sb", "Ga", "Sb", "Ga", "Sb", "Ga", "As", "Ga", "As", "Ga", "Sb", "Ga", "Sb", "Ga", "As", "Ga", "Sb", "Ga", "Sb", "Ga", "Sb", "Ga", "Sb", "Ga", "Sb", "Ga", "Sb", "Ga", "Sb", "Ga", "Sb", "Ga", "Sb", "Ga", "Sb", "Ga", "Sb"], "positions_A": [[0.005, 12.108, 1.067], [0.032, 1.352, 3.3], [2.16, 2.929, 3.298], [2.169, 4.409, 1.056], [8.64, 0.013, 5.584], [0.027, 1.351, 7.859], [2.159, 2.927, 7.781], [2.159, 4.372, 5.544], [0.007, 5.987, 1.028], [0.021, 7.371, 3.303], [2.161, 8.911, 3.178], [2.171, 10.53, 1.067], [0.086, 6.02, 5.588], [0.015, 7.402, 7.847], [2.16, 8.948, 7.831], [2.159, 10.477, 5.499], [4.322, 12.138, 1.088], [4.292, 1.36, 3.327], [6.483, 2.817, 3.178], [6.475, 4.417, 1.049], [4.323, 0.005, 5.596], [4.296, 1.355, 7.861], [6.484, 2.835, 7.837], [6.484, 4.367, 5.508], [4.318, 6.015, 1.052], [4.303, 7.377, 3.332], [6.483, 8.873, 3.205], [6.476, 10.521, 1.091], [4.237, 6.011, 5.603], [4.309, 7.405, 7.851], [6.483, 8.925, 7.836], [6.484, 10.473, 5.509], [0.008, 12.029, 10.032], [0.023, 1.332, 12.215], [2.156, 2.909, 12.222], [2.159, 4.364, 10.009], [8.642, -0.004, 14.52], [0.056, 1.457, 16.78], [2.149, 3.16, 16.844], [2.165, 4.368, 14.451], [0.011, 5.895, 10.029], [0.011, 7.398, 12.212], [2.156, 8.937, 12.069], [2.158, 10.497, 9.96], [0.087, 5.994, 14.479], [0.038, 7.403, 16.78], [2.15, 9.032, 16.787], [2.166, 10.475, 14.395], [4.314, 12.022, 10.023], [4.298, 1.344, 12.19], [6.485, 2.819, 12.07], [6.484, 4.387, 9.964], [4.317, 0.018, 14.489], [4.258, 1.442, 16.755], [6.48, 2.936, 16.793], [6.472, 4.367, 14.388], [4.312, 5.888, 10.024], [4.309, 7.407, 12.193], [6.483, 8.928, 12.104], [6.483, 10.493, 9.975], [4.229, 6.016, 14.457], [4.274, 7.394, 16.763], [6.483, 8.948, 16.798], [6.472, 10.471, 14.434], [0.005, 0.204, 18.931], [0.014, 1.748, 20.895], [2.07, 3.233, 20.884], [2.109, 4.762, 18.925], [0.014, 0.274, 22.932], [0.013, 1.75, 25.157], [2.136, 3.334, 25.273], [2.128, 4.781, 23.043], [0.075, 6.211, 18.965], [0.013, 7.818, 20.896], [2.06, 9.277, 20.959], [2.114, 10.844, 18.855], [0.001, 6.365, 22.93], [0.018, 7.805, 25.161], [2.142, 9.364, 25.196], [2.125, 10.883, 23.046], [4.314, 12.286, 18.836], [4.31, 1.742, 20.87], [6.575, 3.158, 20.963], [6.505, 4.729, 18.877], [4.305, 12.388, 22.993], [4.3, 1.74, 25.155], [6.492, 3.254, 25.199], [6.511, 4.773, 23.047], [4.216, 6.096, 18.894], [4.307, 7.831, 20.881], [6.579, 9.273, 20.927], [6.525, 10.844, 18.818], [4.319, 6.267, 22.995], [4.301, 7.8, 25.164], [6.498, 9.336, 25.201], [6.512, 10.881, 23.041], [0.001, 0.258, 27.347], [0.02, 1.755, 29.341], [2.072, 3.244, 29.316], [2.119, 4.769, 27.32], [0.011, 0.287, 31.356], [-0.006, 1.646, 33.612], [2.149, 3.146, 33.6], [2.123, 4.779, 31.498], [0.084, 6.273, 27.343], [0.025, 7.787, 29.348], [2.066, 9.252, 29.431], [2.128, 10.883, 27.346], [0.004, 6.382, 31.392], [-0.003, 7.789, 33.614], [2.15, 9.292, 33.619], [2.121, 10.89, 31.512], [4.321, 12.369, 27.28], [4.305, 1.746, 29.359], [6.575, 3.153, 29.423], [6.498, 4.773, 27.341], [4.314, 12.374, 31.452], [4.33, 1.657, 33.622], [6.495, 3.17, 33.611], [6.521, 4.779, 31.518], [4.21, 6.178, 27.284], [4.3, 7.788, 29.367], [6.579, 9.214, 29.398], [6.514, 10.879, 27.336], [4.321, 6.259, 31.492], [4.329, 7.801, 33.628], [6.496, 9.318, 33.616], [6.523, 10.889, 31.477]]}, "run_times": ["r²SCAN+rVV10 relaxation of a strained layer in VASP, 2 runs (32 atoms): 1,464 to 2,582 s each on 16 vCPUs (AMD EPYC).", "r²SCAN and HSE06 levels of a strained layer in VASP, 2 runs (32 atoms): 2,449 to 4,212 s each on 16 vCPUs (AMD EPYC).", "r²SCAN levels of a strained layer, without and with spin–orbit coupling, in VASP, 2 runs (32 atoms): 1,330 to 1,346 s each on 16 vCPUs (AMD EPYC).", "r²SCAN relaxation of the superlattice in VASP (128 atoms): 3,638 s on 60 vCPUs (AMD EPYC)."]}